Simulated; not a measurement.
{"material": "amorphous SiO₂/largely crystalline HfO₂ with an oxide layer of 50% Mg and 50% Zr", "family": "dipole layers between amorphous silica and largely crystalline hafnia", "design": {"dopant": "Zr", "codopant": "Mg", "share": 50}, "added_cations_1e14_per_cm2": {"Mg": 3.63, "Zr": 3.63}, "method": "Learned potentials made this structure. NEP89 quenched the two films, and PET-MAD relaxed them, and then, with every mass set to 25 u, melted the middle of the stack at 5000 K, held it at 3200 K for 4.5 ps, cooled it to 1400 K in 9 ps and then to 100 K, and relaxed it. r²SCAN at 500 eV (PAW, Γ point, dipole correction) then relaxed it for up to 12 steps, towards 0.12 eV/Å. Atoms tagged 0 stayed where the potentials put them, and those tagged 2 moved as one body. The undoped stacks' and crystalline oxides' values were calculated beforehand in the DFT code, with the same PAW files. A threshold shift is the vacuum step of a blank, which is the same stack with a layer of HfO₂, less this stack's.", "check_against_measurements": "This method missed its check: for six elements, differences between mean shifts were 0.32 V off, where 0.25 was allowed and predicting no change gives 0.44. That supports a large change's direction, and not its size. The other quantities are unchecked. No measured shift was compared for Zr.", "limits": "There is no silicon channel, gate metal or fixed charge, and the layer was put at the interface by hand. The potentials have no explicit long-range electrostatics. PET-MAD's energies favour large dipoles more than r²SCAN's do, so it probably exaggerates differences between layers. The slab's free faces can set its gap. The melt's height is fixed by an assumed volume for each oxide, which the added thickness mostly repeats.", "note": "This is one small glass. Its step scatters from glass to glass by 0.6 to 1.2 V, depending on the layer, so only the mean of many is a prediction. A state's shares are as the DFT code divides it among the atoms, and another division would give other shares.", "zero_of_the_shifts": "The blank only adds HfO₂ to HfO₂, which should shift nothing, yet its vacuum step lies 0.26 ± 0.05 V from that of the stack with no layer, for an unknown cause. So the zero of these shifts is unsure by about that much, and those from the blank were mostly more negative than the measured ones. This layer's mean shift is negative from the blank and positive from the stack with no layer, so the calculation doesn't show which way it moves a threshold.", "threshold_shift_of_all_cells_V": {"mean": -0.186, "standard_error": 0.068, "cells": 127, "mean_from_the_stack_with_no_layer": 0.075}, "r2SCAN": {"vacuum_step_hafnia_less_silica_eV": -1.396, "slab_gap_eV": 4.414, "highest_filled_state_shares": {"Si": 0.0, "O": 0.95, "Hf": 0.05, "Mg": 0.0, "Zr": 0.0}, "lowest_empty_state_shares": {"Si": 0.02, "O": 0.33, "Hf": 0.12, "Mg": 0.02, "Zr": 0.52}, "threshold_shift_V": -1.006, "largest_force_left_eV_per_angstrom": 0.106, "dopants": {"Mg": {"effective_coordination_number": 4.56, "oxygen_bond_angstrom": 2.027, "share_of_its_oxygens_on_Si": 0.22, "share_of_its_oxygens_on_Hf": 0.78}, "Zr": {"effective_coordination_number": 5.18, "oxygen_bond_angstrom": 2.065, "share_of_its_oxygens_on_Si": 0.65, "share_of_its_oxygens_on_Hf": 0.45}}, "Si_O_Si_bridges": 40, "oxygens_on_one_Si": 16, "O_O_bonds": 0}, "structure_from_the_learned_potentials": {"cell_angstrom": [10.5, 10.5, 29.0], "elements": "Si O O O O O Si Si Si O O Si O O O O Si O Si O O Si Si O O O Si O O Si O O Si Si O Si O Si O O Si Si Si O O O O O Si O O O O O O O O O Si O O O Si O Si O Si O O O Si O Hf Hf Hf O O O O O O O O O O O O Hf Hf Hf O O Hf Hf Hf O Hf Hf O Hf Hf O O O O O Hf O O O Hf Hf O Hf O O O Hf O Hf O O O O O O O O Hf O O O O O O Hf Hf Hf O Hf O O O O Mg O Zr O Zr O O O O O O Zr Zr O O O O Mg Mg Mg", "tags": "11100010111010010101100000010100011110001100100101010010101101101001010122221122211221111112112221212121112211112111221221111222221221212221112211111111111111111111", "positions_angstrom": [[8.178, 5.189, 11.482], [8.964, 5.094, 10.07], [4.225, 0.299, 9.797], [1.648, 9.165, 5.853], [3.771, 7.743, 5.476], [7.476, 1.032, 6.116], [2.081, 2.833, 14.002], [8.667, 5.42, 8.53], [4.148, 2.203, 16.153], [0.817, 3.635, 14.585], [6.78, 4.354, 11.517], [5.131, 8.196, 6.262], [0.354, 9.94, 12.938], [7.151, 5.95, 8.41], [3.136, 3.356, 7.419], [5.79, 7.148, 13.262], [9.757, 3.975, 6.507], [9.187, 4.623, 12.595], [4.71, 3.02, 7.391], [4.161, 4.503, 11.443], [2.062, 4.086, 9.758], [0.182, 9.459, 6.469], [2.316, 7.725, 6.172], [6.136, 0.165, 8.139], [9.752, 8.157, 6.132], [8.655, 4.036, 7.696], [6.038, 0.501, 6.579], [2.191, 9.894, 11.248], [9.465, 2.635, 5.702], [2.552, 4.313, 11.313], [4.958, 1.707, 6.453], [1.26, 6.576, 5.753], [10.224, 6.617, 6.317], [3.732, 9.585, 10.742], [2.546, 6.559, 16.055], [5.426, 3.9, 12.299], [6.862, 9.557, 16.086], [5.891, 5.716, 7.421], [1.317, 1.88, 8.72], [0.708, 3.971, 7.224], [5.562, 1.158, 9.333], [1.252, 6.965, 12.553], [0.189, 0.71, 8.879], [9.818, 6.382, 7.889], [5.484, 4.614, 13.798], [0.458, 9.828, 8.045], [9.933, 0.17, 5.754], [6.647, 1.23, 10.502], [9.016, 1.282, 6.47], [2.227, 3.125, 12.402], [6.062, 6.858, 6.247], [10.383, 0.091, 10.366], [9.345, 1.273, 8.091], [4.539, 5.926, 8.312], [3.712, 8.064, 10.09], [2.402, 7.455, 7.782], [0.506, 7.91, 11.4], [9.585, 5.311, 5.579], [0.588, 9.551, 11.402], [1.776, 5.642, 11.815], [4.741, 8.423, 7.833], [7.85, 6.762, 11.679], [6.168, 5.946, 14.356], [5.104, 2.772, 8.935], [7.081, 7.916, 12.499], [5.697, 9.625, 5.756], [1.774, 3.389, 8.289], [0.347, 6.611, 13.886], [5.662, 4.224, 6.821], [4.345, 9.938, 12.244], [3.788, 7.325, 8.589], [6.709, 9.166, 11.6], [4.296, 4.632, 23.085], [7.796, 9.885, 23.103], [6.045, 1.968, 21.988], [7.796, 0.853, 21.71], [2.614, 7.428, 19.818], [2.118, 4.622, 18.712], [6.047, 8.59, 23.472], [4.297, 3.379, 21.5], [7.799, 8.634, 21.517], [3.29, 0.855, 16.61], [2.524, 7.774, 13.233], [6.043, 5.78, 23.517], [6.042, 0.534, 23.524], [5.601, 6.583, 15.751], [6.007, 2.67, 19.788], [0.695, 8.866, 19.342], [4.107, 9.015, 19.522], [2.814, 6.366, 18.076], [6.017, 7.54, 19.889], [4.296, 0.852, 21.703], [9.295, 6.119, 18.289], [0.874, 3.155, 19.303], [4.295, 9.886, 23.1], [0.795, 0.853, 21.703], [0.795, 4.634, 23.09], [7.892, 3.244, 19.253], [4.298, 8.632, 21.516], [5.002, 9.928, 16.575], [7.794, 4.632, 23.088], [9.583, 8.661, 15.694], [2.545, 0.536, 23.521], [4.202, 9.322, 14.86], [4.126, 8.263, 17.623], [0.773, 7.284, 17.914], [2.547, 7.222, 21.997], [9.542, 3.34, 23.463], [8.001, 8.492, 13.711], [7.668, 0.768, 13.718], [4.198, 3.563, 19.32], [7.857, 7.853, 15.68], [9.548, 8.593, 23.473], [7.509, 8.892, 19.393], [9.573, 2.087, 19.89], [9.258, 9.826, 19.399], [7.796, 6.108, 21.705], [9.545, 1.971, 21.992], [5.832, 9.967, 18.758], [9.547, 7.223, 21.998], [2.547, 5.781, 23.518], [7.503, 5.022, 18.383], [9.811, 4.467, 19.167], [9.509, 7.358, 19.867], [2.655, 2.322, 19.883], [2.547, 3.341, 23.455], [0.791, 3.38, 21.506], [9.547, 0.536, 23.524], [2.546, 1.969, 21.986], [7.795, 3.38, 21.503], [0.664, 2.13, 17.619], [9.545, 5.781, 23.518], [0.797, 6.105, 21.704], [9.734, 6.012, 16.269], [0.796, 8.631, 21.516], [0.739, 7.503, 15.779], [0.796, 9.887, 23.099], [6.046, 7.223, 21.996], [6.044, 3.338, 23.457], [1.127, 0.686, 16.264], [4.511, 5.478, 18.713], [9.674, 0.828, 15.617], [4.297, 6.105, 21.699], [2.546, 8.593, 23.47], [9.278, 10.012, 14.091], [3.413, 3.041, 14.958], [7.778, 1.628, 15.661], [0.584, 10.011, 17.706], [9.596, 4.721, 14.514], [2.434, 9.952, 19.575], [1.606, 9.312, 15.326], [8.287, 3.399, 15.184], [7.759, 5.998, 14.597], [7.736, 7.579, 17.785], [1.894, 1.21, 14.219], [6.264, 0.552, 12.318], [2.604, 9.84, 13.593], [5.569, 1.42, 15.819], [4.378, 3.111, 17.425], [7.991, 1.916, 17.725], [5.296, 2.332, 12.59], [9.606, 0.873, 18.279], [6.088, 6.377, 18.141], [3.903, 7.366, 14.863]]}, "structure_after_r2SCAN": {"cell_angstrom": [10.5, 10.5, 29.0], "elements": "Si O O O O O Si Si Si O O Si O O O O Si O Si O O Si Si O O O Si O O Si O O Si Si O Si O Si O O Si Si Si O O O O O Si O O O O O O O O O Si O O O Si O Si O Si O O O Si O Hf Hf Hf O O O O O O O O O O O O Hf Hf Hf O O Hf Hf Hf O Hf Hf O Hf Hf O O O O O Hf O O O Hf Hf O Hf O O O Hf O Hf O O O O O O O O Hf O O O O O O Hf Hf Hf O Hf O O O O Mg O Zr O Zr O O O O O O Zr Zr O O O O Mg Mg Mg", "tags": "11100010111010010101100000010100011110001100100101010010101101101001010122221122211221111112112221212121112211112111221221111222221221212221112211111111111111111111", "positions_angstrom": [[8.049, 5.238, 11.407], [8.949, 5.121, 10.069], [4.223, 0.318, 9.792], [1.648, 9.165, 5.853], [3.771, 7.743, 5.476], [7.476, 1.032, 6.116], [1.914, 2.954, 13.864], [8.667, 5.42, 8.53], [3.999, 2.395, 15.979], [0.665, 3.743, 14.49], [6.678, 4.362, 11.371], [5.131, 8.196, 6.262], [0.263, 9.969, 12.848], [7.151, 5.95, 8.41], [3.136, 3.356, 7.419], [5.606, 7.205, 13.152], [9.757, 3.975, 6.507], [9.012, 4.703, 12.565], [4.71, 3.02, 7.391], [4.069, 4.585, 11.381], [2.003, 4.174, 9.698], [0.182, 9.459, 6.469], [2.316, 7.725, 6.172], [6.136, 0.165, 8.139], [9.752, 8.157, 6.132], [8.655, 4.036, 7.696], [6.038, 0.501, 6.579], [2.105, 9.908, 11.118], [9.465, 2.635, 5.702], [2.468, 4.405, 11.242], [4.958, 1.707, 6.453], [1.26, 6.576, 5.753], [10.224, 6.617, 6.317], [3.684, 9.603, 10.714], [2.359, 6.736, 15.9], [5.338, 3.936, 12.188], [6.667, 9.748, 15.877], [5.891, 5.716, 7.421], [1.317, 1.88, 8.72], [0.708, 3.971, 7.224], [5.564, 1.166, 9.318], [1.134, 7.04, 12.472], [0.189, 0.71, 8.879], [9.818, 6.382, 7.889], [5.453, 4.64, 13.686], [0.458, 9.828, 8.045], [9.933, 0.17, 5.754], [6.665, 1.268, 10.468], [9.016, 1.282, 6.47], [2.071, 3.208, 12.271], [6.062, 6.858, 6.247], [10.286, 0.13, 10.338], [9.345, 1.273, 8.091], [4.539, 5.926, 8.312], [3.687, 8.074, 10.081], [2.402, 7.455, 7.782], [0.39, 7.942, 11.297], [9.585, 5.311, 5.579], [0.51, 9.569, 11.317], [1.71, 5.732, 11.753], [4.741, 8.423, 7.833], [7.656, 6.806, 11.551], [6.024, 6.019, 14.255], [5.104, 2.772, 8.935], [6.858, 7.976, 12.323], [5.697, 9.625, 5.756], [1.774, 3.389, 8.289], [0.191, 6.706, 13.771], [5.662, 4.224, 6.821], [4.193, 10.019, 12.234], [3.788, 7.325, 8.589], [6.408, 9.178, 11.387], [4.057, 4.92, 22.891], [7.557, 10.172, 22.909], [5.807, 2.256, 21.794], [7.557, 1.14, 21.517], [2.384, 7.682, 19.635], [1.898, 4.841, 18.494], [5.809, 8.878, 23.278], [4.058, 3.667, 21.306], [7.561, 8.922, 21.324], [3.127, 1.064, 16.452], [2.369, 7.884, 13.161], [5.805, 6.067, 23.324], [5.804, 0.821, 23.33], [5.407, 6.648, 15.63], [5.78, 2.901, 19.607], [0.499, 9.106, 19.158], [3.907, 9.25, 19.331], [2.614, 6.586, 17.915], [5.798, 7.796, 19.693], [4.057, 1.14, 21.509], [9.073, 6.349, 18.118], [0.649, 3.406, 19.118], [4.057, 10.174, 22.906], [0.557, 1.141, 21.51], [0.557, 4.921, 22.896], [7.66, 3.483, 19.062], [4.06, 8.919, 21.323], [4.82, 10.128, 16.426], [7.556, 4.92, 22.895], [9.397, 8.833, 15.456], [2.307, 0.824, 23.327], [4.03, 9.434, 14.758], [3.952, 8.442, 17.45], [0.575, 7.521, 17.74], [2.309, 7.51, 21.803], [9.304, 3.628, 23.27], [7.772, 8.662, 13.489], [7.542, 0.919, 13.571], [3.971, 3.784, 19.12], [7.67, 8.049, 15.48], [9.31, 8.88, 23.28], [7.322, 9.112, 19.2], [9.34, 2.34, 19.7], [9.043, 10.078, 19.237], [7.558, 6.395, 21.511], [9.306, 2.258, 21.798], [5.632, 10.197, 18.557], [9.309, 7.511, 21.804], [2.309, 6.068, 23.324], [7.282, 5.252, 18.186], [9.577, 4.712, 19.005], [9.262, 7.618, 19.673], [2.42, 2.57, 19.696], [2.308, 3.628, 23.262], [0.553, 3.668, 21.312], [9.308, 0.823, 23.331], [2.307, 2.257, 21.793], [7.557, 3.668, 21.309], [0.454, 2.348, 17.452], [9.307, 6.068, 23.324], [0.559, 6.393, 21.51], [9.581, 6.197, 16.136], [0.558, 8.918, 21.322], [0.573, 7.691, 15.629], [0.557, 10.175, 22.905], [5.808, 7.51, 21.803], [5.806, 3.626, 23.263], [0.93, 0.902, 16.118], [4.3, 5.708, 18.574], [9.495, 1.006, 15.444], [4.059, 6.393, 21.506], [2.307, 8.88, 23.276], [9.121, 10.174, 13.917], [3.264, 3.202, 14.767], [7.605, 1.809, 15.506], [0.338, 10.23, 17.534], [9.462, 4.866, 14.452], [2.234, 10.192, 19.35], [1.452, 9.496, 15.253], [8.117, 3.598, 15.135], [7.611, 6.169, 14.483], [7.536, 7.803, 17.579], [1.724, 1.34, 14.075], [6.135, 0.589, 12.23], [2.447, 9.962, 13.512], [5.401, 1.602, 15.613], [4.233, 3.342, 17.224], [7.77, 2.122, 17.553], [5.149, 2.368, 12.442], [9.397, 1.113, 18.12], [5.861, 6.602, 17.93], [3.763, 7.484, 14.736]]}, "run_times": ["melt and quench of 2 cells with the learned potential PET-MAD, 64 runs (164 atoms): 2,145 to 4,724 s each on 4 vCPUs (AMD EPYC, Intel Xeon).", "r²SCAN relaxation, 127 runs (164 atoms): 98 to 1,416 s each on 16 vCPUs (AMD EPYC, Intel Xeon).", "HSE06 single point, 4 runs (164 atoms): 370 to 740 s each on 16 vCPUs (AMD EPYC, Intel Xeon)."]}